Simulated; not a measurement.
{"formula": "KSrF3", "space_group": "Pmmn", "property": "relaxed structure and formation energy", "method": {"name": "r²SCAN", "program": "dft", "known_error": "On oxides and halides in our tests, it missed measured formation enthalpies by 0.07 eV per atom and volumes by 1% on average. Its competing phases and elements may have used any of our builds. Put on one zero, their energies agreed within 0.13 meV per atom in nine of ten, but about one magnetic run in fifty ended in another state."}, "notes": ["A learned potential took the relaxation's first steps, and DFT finished it. No distortion of lower symmetry was looked for, except any that an order of spins or orbitals brings, so the crystal may be unstable against one.", "The hull is built from a list of measured and predicted phases of these elements, in the same method. Most of those were relaxed by a learned potential and then loosely by DFT, which in a few left the potential's cell as it was.", "A label such as F1 counts that element's sites, in the structure's order.", "The formation energy is relative to bcc K, fcc Sr (ferromagnetic in r²SCAN, unlike the real metal; the moments lower that metal by about 8 meV per Sr atom) and F₂ molecules.", "The gap of a halide in r²SCAN is typically 25 to 35% too narrow, by our tests."], "values": {"formation_energy_eV_per_atom": -3.651, "energy_above_hull_meV_per_atom": 65, "cohesive_energy_eV_per_atom": 4.71, "band_gap_eV": 6.89, "gap_is_direct": true, "least_direct_gap_eV": 6.89, "density_g_per_cm3": 3.39, "volume_Å3_per_atom": 17.99, "magnetic_order": "none", "dimensions_of_bonding": 3, "is_polar": false, "nearest_neighbours_Å": {"Sr–F": 2.35, "K–F": 2.52}, "neighbours": {"K": "8 F (2 at 2.52, 2 at 3.02 and 4 at 3.03 Å, the nearest two 98° apart)", "Sr": "7 F (1 at 2.35, 4 at 2.46 and 2 at 2.48 Å)", "F1": "1 Sr at 2.35 Å and 4 K (2 at 2.52 and 2 at 3.02 Å)", "F2": "3 Sr (2 at 2.46 and 1 at 2.48 Å) and 2 K at 3.03 Å"}, "shortest_distances_of_other_pairs_Å": {"K–Sr": 3.65, "K–K": 3.8, "Sr–Sr": 3.8}, "lowest_mixture_of_other_formulas": [{"formula": "SrF2", "space_group": "Fm-3m", "share_of_atoms": 0.6, "formation_energy_eV_per_atom": -4.24, "structure_is_from": "the Materials Project"}, {"formula": "KF", "space_group": "Fm-3m", "share_of_atoms": 0.4, "formation_energy_eV_per_atom": -2.929, "structure_is_from": "the Materials Project"}], "energy_above_that_mixture_meV_per_atom": 65}, "structure": {"origin_choice": 2, "cell": {"a": 3.801, "b": 6.02, "c": 7.861}, "sites": [["K", "2a", 0.25, 0.25, 0.1234], ["Sr", "2b", 0.25, 0.75, 0.3866], ["F", "2b", 0.25, 0.75, 0.0874], ["F", "4e", 0.25, 0.5074, 0.6419]], "relaxed_in": "r²SCAN", "before_relaxation": {"source": "a calculated one from the Alexandria database", "space_group": "Pmmn", "origin_choice": 2, "cell": {"a": 3.853, "b": 6.127, "c": 7.997}, "sites": [["K", "2a", 0.25, 0.25, 0.12], ["Sr", "2b", 0.25, 0.75, 0.3881], ["F", "2b", 0.25, 0.75, 0.0895], ["F", "4e", 0.25, 0.5054, 0.6403]]}}, "notes_on_the_results": {"notes": ["Through its 7 F, Sr shares edges with 6 Sr. That count leaves out K.", "The strongest bonds, judged by their lengths, form a three-dimensional network, which would be layers without the K–F bonds of 3.02 Å or more.", "Another structure of this formula, one built by analogy with a form of KCaF₃, in space group Pnma, lies 1 meV per atom below the crystal, which counts as a tie, and its volume is about 5% larger.", "No moments survive from a start with parallel spins.", "The band gap is direct, at Γ."]}, "run_times": {"relaxation_and_ground_state": ["The learned potential PET-MAD, first guess at the structure, which DFT may not use (10 atoms): 11 s on 4 vCPUs (Intel Xeon).", "r²SCAN single point, 2 runs (10 atoms): 13 s (48 k-points, spin-polarised) and 15 s (216 k-points) on 4 vCPUs (Intel Xeon).", "r²SCAN relaxation (10 atoms, 48 k-points, 4 steps): 8 s on 4 vCPUs (Intel Xeon).", "r²SCAN single point with band energies, 2 runs (10 atoms, 48 k-points): 8 s (bands at 11 k-points) and 18 s (bands at 87 k-points) on 4 vCPUs (Intel Xeon).", "Together these used 4.9 vCPU-minutes."]}}